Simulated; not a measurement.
{"formula": "Ba3V2O7", "space_group": "I4/mmm", "property": "vacancy", "of": {"defect": "Ba vacancy", "charge": 0}, "method": {"name": "r²SCAN+U (U = 1 eV on V) supercell, relaxed in a fixed cell", "program": "dft", "known_error": ""}, "notes": ["Only the neutral defect was calculated, though in a crystal with a gap a charged one may cost less.", "An element's sites are numbered in the order in which the structure lists them.", "The remaining notes are on the crystal's structure and ground state.", "r²SCAN+U can choose the wrong magnetic order, or give one to a crystal that really has none.", "A U can give moments to a compound with one d electron that really has none, as it does the metal SrVO₃, and VO₂, whose ions really pair."], "caution": "Some of these results are doubtful; see the notes after them.", "values": {"formation_energy_with_its_atom_put_in_its_element_eV": null, "element_as": null, "change_of_net_moment_muB": null}, "structure": {"cell": {"a": 4.03, "c": 20.74}, "sites": [["Ba", "2a", 0, 0, 0], ["Ba", "4e", 0, 0, 0.1796], ["V", "4e", 0, 0, 0.4054], ["O", "2b", 0, 0, 0.5], ["O", "4e", 0, 0, 0.3169], ["O", "8g", 0, 0.5, 0.0938]], "relaxed_in": "r²SCAN+U (U = 1 eV on V)", "starting_structure": "a calculated one from the Open Quantum Materials Database"}, "ground_state": {"method": "r²SCAN+U", "program": "dft", "energy_above_hull_meV_per_atom": 52, "magnetic_order": "antiferromagnetic"}, "notes_on_the_results": {"notes": ["Those differ slightly, which adds to the error of any difference between the runs, and can by itself fail a check.", "Its energy isn't settled. The crystal itself has a lower form, into which the defect lets it relax. With the atom put back, the supercell of 96 atoms relaxes to 12 meV per atom under the crystal, or 1.12 eV in all. There O has moved furthest, by 0.21 Å, and to within 0.1 Å the space group is Cc. In a supercell of 96 atoms that repeats every 11.4 Å, the calculation gave 5.05 eV for the vacancy on Ba2, against bcc Ba (space group Im-3m). The vacancy is set against the supercell relaxed without it, which lies 1.12 eV under the undistorted crystal. The cell's net moment changed by 2.00 μB. A lone vacancy's energy in this crystal may be very different, so nothing here counts as a value. A learned potential (PET-OMat) gave DFT its first guess. Two further starting structures for DFT, on one of the sites, had a new bond between two of the vacancy's anions. One of those gave the lowest form, though those anions moved apart again. Its lead over the other forms may include the crystal's own gain. Such a starting structure might lower another site too.", "The remaining notes are on the crystal's structure and ground state.", "The lowest calculated mixture of competing phases rests on the fitted energy of V, with which that metal's compounds are usually off by 0.1 eV for each of its atoms, and seldom by over 0.3. Alloys and other metal-rich compounds of V are left out in r²SCAN+U, and one of them might lower the mixture."]}, "run_times": {"this_property": ["The learned potential PET-OMat, relaxations of a supercell with a vacancy (95 atoms, 2 defect positions): 83 s on 16 vCPUs (AMD EPYC).", "r²SCAN+U relaxation in a fixed cell, 11 runs (8 k-points, spin-polarised): from 4.3 min (95 atoms, 18 steps) to 40 min (95 atoms, 35 steps) on 16 vCPUs (AMD EPYC), summing to 2.4 h.", "r²SCAN+U single point (24 atoms, 32 k-points, spin-polarised): 29 s on 4 vCPUs (AMD EPYC).", "r²SCAN+U single point, 3 runs (spin-polarised): from 27 s (24 atoms, 192 k-points) to 7.7 min (95 atoms, 48 k-points) on 16 vCPUs (AMD EPYC), summing to 15 min.", "r²SCAN+U relaxation in a fixed cell, with its SCF unconverged (95 atoms, 8 k-points, spin-polarised): 20 min on 16 vCPUs (AMD EPYC).", "r²SCAN+U single point (96 atoms, 48 k-points, spin-polarised): 18 min on 32 vCPUs (AMD EPYC).", "Together these used 58 vCPU-hours.", "Its runs, timed or not, include those on the perfect crystal, but not any shared ones behind its element's energy."]}}